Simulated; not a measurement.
{"step": "Si–H → bare Si + H in a nearby bond", "site": "a dangling bond on Si, backed by two Si and one Ge (a centre of the Pb family)", "place": "0.9 Å into the Si₀.₅Ge₀.₅ from interface 1, strained Si₀.₅Ge₀.₅(001) under SiO₂", "stack": "SiO₂ on strained Si₀.₅Ge₀.₅(001)", "series": ["H that leaves one passivated site, to end in a nearby bond (at H106, a dangling bond on Si, backed by two Si and one Ge (a centre of the Pb family)) in a stack of SiO₂ on strained Si₀.₅Ge₀.₅(001), by the charge", "the step X–H → bare X + H in a nearby bond (X is the site's own atom), at the dangling bonds in a stack of SiO₂ on strained Si₀.₅Ge₀.₅(001)", "X–H → bare X + H in a nearby bond (X is the site's own atom), at the dangling bond that H106 leaves in a stack of SiO₂ on Si(001) (model 3), and in stacks of the same bonding, by the channel's share of Ge"], "model": "The clean cell has 208 atoms and is 10.9 × 10.9 Å in the plane. It repeats 18 Å of Si₀.₅Ge₀.₅ and 12 Å of amorphous SiO₂, with no vacuum. In the plane the Si₀.₅Ge₀.₅ has r²SCAN's lattice constant of Si (a = 5.444 Å). The alloy is ordered, but its atoms that bond to the film's anions are all Si, and so are those that bear H. Its band edges are those of a 16-atom cell, which in r²SCAN lay within 0.06 eV (about 10% of the gap) of the mean of six random 64-atom ones. The film is one small, fully bonded network of about 2.2 g/cm³, which stands in for the glass. The channel's atoms with one, two and three bonds to O number 2, 5 and 2 at interface 1, and 2, 5 and 0 at interface 2. The cell has the bonds of a model of SiO₂ on Si(001). That is one of 48 networks that were annealed by switching bonds under a model of springs, with six H atoms on chosen sorts of site. The learned potential PET-MAD relaxed the lowest, and r²SCAN chose among eight for a low energy, a clean gap, a small field in the channel and a usual density. The cell was aged until 47 anneals and pushes with PET-MAD proposed nothing that r²SCAN put 0.01 eV lower. r²SCAN then relaxed its atoms and its period. A real interface has many local structures, and this is only one. The disorder of so small a cell leaves a built-in field of about 0.5 V/nm in the film, in HSE06, which shifts its levels with depth.", "method": "Plane-wave PAW DFT in our DFT code, with waves that fade out about a cutoff of 510 eV and end at 561, the one k-point (¼, ¼, ¼) and 0.01 eV of Gaussian smearing. A model of springs sketched routes for this step, with its possible partners and the sides from which they meet. A learned potential followed those, and proposed 4 routes. The meta-GGA r²SCAN took a single point at each one's top, and relaxed the ends of each, with all atoms free in a fixed lattice. It ran a climbing-image nudged elastic band of five inner images on 3 of them, and the one with about the lowest top is given, with a preference for the named bonds and for low ends. The screened hybrid HSE06 then relaxed that route's ends and band again. The values in the double range-separated hybrid HISS are single points on HSE06's structures. The values in the GGA RPBE are single points on r²SCAN's structures. The periodic images of each stage's fitted dipole are removed by this study's own model of layered dielectrics. Every functional's start, top and end were solved with a search for lower electronic states. This is one step at one site of one model, and another mechanism can be lower. The energies have no vibrations, tunnelling or temperature.", "known_errors": "Against 10 measured activation energies of H₂'s reaction with dangling bonds and of the H's loss, with zero-point terms, HSE06 was 0.35 eV off on average (16% of their size). That missed our marks, but beat predicting no change between like cases. The others' mean misses were: HISS 0.36 eV (17%), r²SCAN 0.39 eV (18%). At the Si and Ge of a channel, its barriers counted from H₂ in the gas were on average 0.33 eV too low (21%), and its energies to free an H atom 0.48 eV too high (18%). Some of the measured barriers count from H₂ dissolved in the oxide, which could move that first error by 0.1 eV (6%) either way. Those are all in Si, SiGe, SiC or SiO₂, and no other material's, passivant's or step's energy was checked. In 162 cases drawn at random, a wider search from another seed found a top over 0.1 eV lower in r²SCAN for 11, by up to 1.05 eV (65% of its barrier). In 124 cases, VASP's r²SCAN barrier on the same structures differed by 0.01 eV on average (0.9%).", "notes": ["In HSE06 the path passes a well of at least 0.44 eV, so it is more than one step, and only one of its tops was climbed.", "In r²SCAN the path passes a well of at least 0.36 eV, so it is more than one step, and only one of its tops was climbed.", "In r²SCAN another route's end, with the products placed otherwise, lies 0.16 eV under this one's, so the barrier from there is that much higher."], "conventions": "The reaction energy is the end's less the start's. Each is this route's own local minimum, with the reactants or the products side by side, and their lowest form can lie well under it. Atoms keep their numbers in the clean stack, but for added ones and the site's own H, which follow those, and z runs across the layers. Each near atom is given in one periodic image, so a bond may cross the cell's edge. An IAO charge is an atom's charge in our DFT code's intrinsic atomic orbitals.", "bonds_in_HSE06": {"broken": ["Si92–Si99", "Si100–H209"], "formed": ["Si92–H209", "Si99–H209"]}, "barrier_eV": {"HSE06": 2.57, "HISS": 2.85, "r²SCAN": 2.48, "RPBE": 2.31}, "reverse_barrier_eV": {"HSE06": 0.61, "HISS": 0.71, "r²SCAN": 0.59, "RPBE": 0.53}, "reaction_energy_eV": {"HSE06": 1.95, "HISS": 2.14, "r²SCAN": 1.88, "RPBE": 1.78}, "agreement_of_the_functionals": {"spread_of_the_barrier": "0.54 eV, or 21% of HSE06's barrier", "all_give_the_reaction_energy_one_sign": true}, "paths": {"HSE06": {"distance_along_it_angstrom": [0.0, 1.33, 2.8, 4.34, 5.4, 6.98, 8.45], "uncorrected_energy_eV": [0.0, 1.64, 1.94, 1.5, 1.61, 2.57, 1.95], "lengths_angstrom": {"Si92–Si99": [2.34, 2.36, 2.35, 2.34, 2.34, 2.56, 3.05], "Si92–H209": [3.17, 3.37, 2.94, 2.47, 1.77, 1.55, 1.62], "Si99–H209": [4.21, 4.92, 4.63, 4.03, 3.13, 1.91, 1.59], "Si100–H209": [1.49, 1.49, 1.67, 1.53, 1.61, 1.99, 3.07]}}, "r²SCAN": {"distance_along_it_angstrom": [0.0, 1.38, 2.74, 4.24, 5.27, 6.83, 8.3], "uncorrected_energy_eV": [0.0, 1.63, 1.9, 1.53, 1.58, 2.48, 1.88], "lengths_angstrom": {"Si92–Si99": [2.35, 2.36, 2.35, 2.34, 2.35, 2.57, 3.07], "Si92–H209": [3.18, 3.4, 2.96, 2.42, 1.79, 1.56, 1.62], "Si99–H209": [4.21, 4.94, 4.65, 4.01, 3.11, 1.88, 1.59], "Si100–H209": [1.49, 1.5, 1.67, 1.54, 1.6, 2.02, 3.07]}}}, "hydrogen's_vibrations_in_r²SCAN": {"moving_atoms_with_all_others_held": ["H209"], "harmonic_modes_per_cm": {"start": [585, 614, 2143], "top": ["352i", 534, 1807], "end": [621, 892, 1954]}, "zero_point_energy_to_add_eV": {"barrier": {"H": -0.062, "D": -0.044}, "reverse_barrier": {"H": -0.07, "D": -0.049}, "reaction_energy": {"H": 0.008, "D": 0.005}}}, "rates": {"about": "Estimates as (kT/h) exp(−barrier/kT), with any zero-point term above, and with no entropy or tunnelling. They are for atoms that already lie as at that end, so the supply of a reactant isn't in them. A barrier under 0.15 eV has none, nor has a path with no top between its ends, or an end that is held or that lies over a dip. The isotope ratio is from the harmonic partition functions of the modes above. An error of 0.1 eV is a factor of 18 at 125 °C, and of 6 at 400 °C.", "forward at 125 °C": {"log10_per_second": {"HSE06": -18.8, "HISS": -22.4, "r²SCAN": -17.7, "RPBE": -15.5}, "spread_in_decades": 6.9, "rate_over_that_with_D_for_every_moving_H": 1.9}, "forward at 400 °C": {"log10_per_second": {"HSE06": -5.6, "HISS": -7.7, "r²SCAN": -5.0, "RPBE": -3.7}, "spread_in_decades": 4.0, "rate_over_that_with_D_for_every_moving_H": 1.6}, "reverse at 125 °C": {"log10_per_second": {"HSE06": 6.1, "HISS": 4.8, "r²SCAN": 6.3, "RPBE": 7.1}, "spread_in_decades": 2.3, "rate_over_that_with_D_for_every_moving_H": 1.9}, "reverse at 400 °C": {"log10_per_second": {"HSE06": 9.1, "HISS": 8.4, "r²SCAN": 9.3, "RPBE": 9.7}, "spread_in_decades": 1.3, "rate_over_that_with_D_for_every_moving_H": 1.6}}, "electrons_in_HSE06": {"gap of Si₀.₅Ge₀.₅, eV": 0.74, "start": {"iao_charges": {"H209": -0.06, "Si100": 0.06, "Si92": -0.09, "Si99": 1.11}}, "top": {"iao_charges": {"H209": 0.03, "Si100": -0.22, "Si92": 0.07, "Si99": 1.14}, "localised orbitals over the valence edge of Si₀.₅Ge₀.₅": [{"eV": -0.7, "spin": "both", "filling": 1.0, "largest_shares": {"Si100": 0.21, "Si105": 0.05, "Ge103": 0.04}}]}, "end": {"iao_charges": {"H209": -0.16, "Si100": -0.26, "Si92": 0.2, "Si99": 1.31}, "localised orbitals over the valence edge of Si₀.₅Ge₀.₅": [{"eV": -0.64, "spin": "both", "filling": 1.0, "largest_shares": {"Si100": 0.2, "Si105": 0.05, "Ge103": 0.04}}]}}, "ends_in_HSE06": {"start": [{"atom": "H209", "bonds_angstrom": {"Si100": 1.488}}, {"atom": "Si100", "bonds_angstrom": {"H209": 1.488, "Si105": 2.301, "Si92": 2.318, "Ge93": 2.395}, "bond_angles_degrees": [99.8, 107.6, 110.3, 111.0, 112.3, 115.0]}, {"atom": "Si92", "bonds_angstrom": {"Si100": 2.318, "Si83": 2.329, "Si99": 2.344, "Ge84": 2.383}, "bond_angles_degrees": [102.8, 105.4, 108.5, 108.5, 111.6, 120.0]}, {"atom": "Si99", "bonds_angstrom": {"O190": 1.626, "O208": 1.639, "Si92": 2.344, "Ge91": 2.378}, "bond_angles_degrees": [105.4, 106.5, 107.7, 109.9, 112.9, 114.4]}], "end": [{"atom": "H209", "bonds_angstrom": {"Si99": 1.589, "Si92": 1.622}, "bond_angles_degrees": [144.0]}, {"atom": "Si100", "bonds_angstrom": {"Si92": 2.312, "Si105": 2.32, "Ge93": 2.448}, "bond_angles_degrees": [90.5, 90.7, 102.9]}, {"atom": "Si92", "bonds_angstrom": {"H209": 1.622, "Si100": 2.312, "Si83": 2.337, "Ge84": 2.381}, "bond_angles_degrees": [90.7, 101.0, 102.2, 109.0, 110.0, 133.9]}, {"atom": "Si99", "bonds_angstrom": {"H209": 1.589, "O190": 1.601, "O208": 1.603, "Ge91": 2.357}, "bond_angles_degrees": [95.0, 99.5, 108.0, 111.5, 117.6, 120.6]}]}, "near_atoms_in_HSE06_angstrom": {"start": {"H209": [0.13, 2.48, 0.62], "Si92": [-0.13, 0.09, -1.46], "Si99": [-1.1, -1.5, -0.04], "Si100": [1.05, 1.52, -0.07], "O190": [-1.82, -0.87, 1.27], "O208": [0.14, -2.44, 0.47], "Si105": [2.41, 0.48, 1.47], "O200": [1.84, -0.54, 2.63], "Ge84": [1.34, -1.22, -2.8], "Si83": [-1.47, 1.37, -2.87], "Si98": [1.3, -3.47, -0.08], "Si131": [-3.18, -0.4, 2.01], "Ge93": [2.69, 2.81, -1.25], "Ge91": [-2.69, -2.69, -1.35], "O196": [-3.82, 0.88, 1.24], "O174": [3.0, 1.78, 2.31], "Si89": [-2.89, 2.65, -1.57], "O107": [-1.86, 3.69, -0.83], "Si74": [-0.07, 2.81, -4.1], "O191": [-4.22, -1.66, 2.05], "Ge79": [2.65, 0.17, -4.23], "Ge82": [1.24, 4.21, -2.6], "Si81": [-1.34, -4.0, -2.78], "O197": [-2.61, 4.06, 1.63], "Si97": [-2.13, 4.82, 0.29], "O108": [-0.64, -5.41, 0.27]}, "top, those over 0.1 Å from the start": {"H209": [0.0, 0.0, 0.0], "Si92": [0.03, 0.2, -1.54], "Si100": [0.8, 1.82, 0.12], "Si105": [2.29, 0.57, 1.41], "O200": [1.77, -0.49, 2.57], "Ge93": [2.65, 2.73, -1.19], "O107": [-1.91, 3.78, -0.87]}, "end, those over 0.1 Å from the start": {"H209": [-0.96, -0.49, -0.81], "Si92": [0.2, 0.39, -1.53], "Si99": [-1.23, -1.75, 0.11], "Si100": [0.79, 1.81, 0.19], "O190": [-1.84, -1.02, 1.39], "Si105": [2.31, 0.54, 1.41], "Ge93": [2.62, 2.73, -1.16], "Ge91": [-2.75, -2.78, -1.38]}}, "other_routes_in_r²SCAN": ["Its top lies 0.13 eV over the given one's.", "Its top lies 0.16 eV over the given one's."], "run_times": ["r²SCAN relaxation in our DFT code (208 atoms): 57 s on 16 vCPUs (AMD EPYC).", "r²SCAN single point with a search for lower states in our DFT code, 4 runs (208 atoms): 113 to 673 s each on 16 vCPUs (AMD EPYC, Intel Xeon).", "sketches of the reaction's routes from a model of springs: 5 s on 2 vCPUs (AMD EPYC).", "searches for saddles and their ends with a learned potential, and not DFT (208 atoms): 35 s on one shared H100.", "r²SCAN single point in our DFT code, 4 runs (208 atoms): 33 to 56 s each on 16 vCPUs (AMD EPYC, Intel Xeon).", "r²SCAN relaxation of a reaction's end in our DFT code, 8 runs (208 atoms): 61 to 257 s each on 16 vCPUs (AMD EPYC, AMD EPYC 9755, Intel Xeon).", "r²SCAN elastic band in our DFT code, 3 runs (208 atoms): 684 to 1,156 s each on 16 vCPUs (Intel Xeon).", "HSE06 relaxation in our DFT code (208 atoms): 292 s on 16 vCPUs (AMD EPYC).", "HSE06 single point with a search for lower states in our DFT code (208 atoms): 31 s on one H200.", "HSE06 relaxation of a reaction's end in our DFT code, 2 runs (208 atoms): 249 to 440 s each on 16 vCPUs (AMD EPYC, AMD EPYC 9755).", "HSE06 elastic band in our DFT code (208 atoms): 2,035 s on 32 vCPUs (AMD EPYC).", "HSE06 single point with a search for lower states in our DFT code, 3 runs (208 atoms): 452 to 790 s each on 32 vCPUs (AMD EPYC).", "HISS single point with a search for lower states in our DFT code, 3 runs (208 atoms): 486 to 769 s each on 32 vCPUs (AMD EPYC).", "HISS single point with a search for lower states in our DFT code (208 atoms): 64 s on one H100.", "RPBE single point with a search for lower states in our DFT code, 4 runs (208 atoms): 84 to 204 s each on 16 vCPUs (AMD EPYC, Intel Xeon, Intel Xeon Platinum 8488C).", "r²SCAN displacements of hydrogen in our DFT code, 3 runs (208 atoms): 218 to 337 s each on 16 vCPUs (AMD EPYC 9755, Intel Xeon)."]}